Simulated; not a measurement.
{"formula": "Mg3Ga2", "space_group": "Immm", "property": "relaxed structure and formation energy", "method": {"name": "r²SCAN", "program": "dft", "known_error": "On alloys and other crystals with few anions or none in our tests, it missed measured formation enthalpies by 0.05 eV per atom and volumes by 1.5% on average. Its competing phases and elements may have used any of our builds. Put on one zero, their energies agreed within 0.13 meV per atom in nine of ten, but about one magnetic run in fifty ended in another state."}, "notes": ["A learned potential took the relaxation's first steps, and DFT finished it. No distortion of lower symmetry was looked for, except any that an order of spins or orbitals brings, so the crystal may be unstable against one.", "The hull is built from a list of measured and predicted phases of these elements, in the same method. Most of those were relaxed by a learned potential and then loosely by DFT, which in a few left the potential's cell as it was.", "The states at the Fermi level are averaged over about 0.1 eV.", "A label such as Mg1 counts that element's sites, in the structure's order.", "The formation energy is relative to hcp Mg and α-Ga."], "values": {"formation_energy_eV_per_atom": -0.127, "energy_above_hull_meV_per_atom": 35, "cohesive_energy_eV_per_atom": 2.29, "band_gap_eV": 0.0, "states_at_fermi_level_per_eV_per_atom": 0.29, "unenhanced_sommerfeld_coefficient_mJ_per_K2_per_mol_of_atoms": 0.69, "density_g_per_cm3": 3.52, "volume_Å3_per_atom": 20.03, "magnetic_order": "none", "dimensions_of_bonding": 3, "is_polar": false, "nearest_neighbours_Å": {"Ga–Ga": 2.54, "Mg–Ga": 2.72}, "neighbours": {"Mg1": "4 Ga at 2.72 Å and 8 Mg (4 at 3.24 and 4 at 3.29 Å)", "Mg2": "6 Ga (2 at 2.89 and 4 at 2.97 Å) and 5 Mg (1 at 3.12, 2 at 3.24 and 2 at 3.29 Å)", "Ga": "1 Ga at 2.54 Å and 8 Mg (2 at 2.72, 2 at 2.89 and 4 at 2.97 Å)"}, "lowest_mixture_of_other_formulas": [{"formula": "Mg2Ga", "space_group": "P-62c", "share_of_atoms": 0.6, "formation_energy_eV_per_atom": -0.154, "structure_is_from": "the Materials Project"}, {"formula": "MgGa", "space_group": "Cmcm", "share_of_atoms": 0.4, "formation_energy_eV_per_atom": -0.173, "structure_is_by_analogy": true}], "energy_above_that_mixture_meV_per_atom": 35}, "structure": {"cell": {"a": 4.371, "b": 5.787, "c": 7.918}, "sites": [["Mg", "2a", 0, 0, 0], ["Mg", "4j", 0.5, 0, 0.3027], ["Ga", "4h", 0, 0.2197, 0.5]], "relaxed_in": "r²SCAN", "before_relaxation": {"source": "a calculated one from the Alexandria database", "space_group": "Immm", "cell": {"a": 4.42, "b": 5.916, "c": 7.863}, "sites": [["Mg", "2a", 0, 0, 0], ["Mg", "4j", 0.5, 0, 0.3025], ["Ga", "4h", 0, 0.2188, 0.5]]}}, "notes_on_the_results": {"notes": ["Another structure of this formula, one from Alexandria in space group P4/mbm, lies 6 meV per atom above the crystal.", "No moments survive from a start with parallel spins."]}, "run_times": {"relaxation_and_ground_state": ["The learned potential PET-MAD, first guess at the structure, which DFT may not use (5 atoms): 12 s on 4 vCPUs (AMD EPYC).", "r²SCAN single point, 4 runs (5 atoms): from 6 s (1,008 k-points) to 13 s (360 k-points, spin-polarised, light settings) on 4 vCPUs, summing to 39 s.", "r²SCAN relaxation (5 atoms, 500 k-points, 6 steps): 22 s on 4 vCPUs (Intel Xeon).", "r²SCAN relaxation (5 atoms, 1,008 k-points, 6 steps): 20 s on 16 vCPUs (Intel Xeon).", "r²SCAN single point with band energies (5 atoms, 576 k-points, bands at 348 k-points): 34 s on 4 vCPUs (Intel Xeon).", "Together these used 12 vCPU-minutes."]}}